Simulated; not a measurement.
{"formula": "MoSe4At", "space_group": "P-1", "property": "electric field gradients and quadrupole couplings", "method": {"name": "r²SCAN+rVV10", "program": "dft", "known_error": "In our tests on 74 crystals, 83 quadrupole couplings of various elements lay typically 10% from the measured ones, and within 25% four times in five, though small ones can be far off."}, "notes": ["The gradients are for atoms at rest. Vzz is the tensor's principal value of largest size. A coupling is the size of eQVzz/h, for the isotope's tabulated quadrupole moment Q (Stone, IAEA, INDC(NDS)-0833, 2021). A site's number counts its element's sites in the structure's order.", "Spin–orbit coupling is left out, which can move the gradients at and beside At. In our tests it moved some heavy elements' by next to nothing, and Bi's in Bi₂Se₃ by over half.", "We haven't compared a gradient at At with measurement, so the known error doesn't cover it.", "The remaining notes are on the crystal's structure and ground state.", "Nearly all the compounds of At from which the hull is built are copies of like elements' compounds, so a missing competing phase is likelier than usual.", "Spin–orbit coupling, left out unless a result names it, is strong in At. In our r²SCAN tests it raised four astatides' formation energies by 0.2 eV per At atom, lowered KAtF₄'s by as much, and narrowed the astatides' gaps by up to 0.9 eV.", "With spin–orbit coupling a gap in r²SCAN+rVV10 is usually too narrow, so it needn't be nearer the real one than the gap without."], "caution": "Some of these results are doubtful; see the notes after them.", "structure": {"cell": {"a": 6.393, "b": 7.332, "c": 8.492, "alpha": 105.51, "beta": 111.71, "gamma": 100.68}, "sites": [["Mo", "2i", 0.221, 0.0012, 0.0006], ["Se", "2i", 0.0829, 0.8889, 0.2157], ["Se", "2i", 0.1256, 0.3144, 0.1225], ["Se", "2i", 0.3313, 0.8066, 0.743], ["Se", "2i", 0.4486, 0.7378, 1.0107], ["At", "2i", 0.3295, 0.2419, 0.5642]], "relaxed_in": "r²SCAN+rVV10", "starting_structure": "a guess, made by putting other elements into another crystal's structure, with its cell estimated from like compounds, by learned potentials and a fit to DFT's volumes"}, "values": {"sites": {"Mo": {"Vzz_1e21_V_per_m2": -2.51, "asymmetry": 0.94, "Vzz_axis": "along a (towards a neighbouring Mo)", "isotope": "95Mo", "quadrupole_coupling_size_MHz": 1.34, "highest_NQR_line_MHz": 0.357}, "Se1": {"Vzz_1e21_V_per_m2": 40.3, "asymmetry": 0.01}, "Se2": {"Vzz_1e21_V_per_m2": 18.2, "asymmetry": 0.07}, "Se3": {"Vzz_1e21_V_per_m2": 26.7, "asymmetry": 0.24}, "Se4": {"Vzz_1e21_V_per_m2": 37.1, "asymmetry": 0.04}, "At": {"Vzz_1e21_V_per_m2": 101, "asymmetry": 0.47}}}, "ground_state": {"method": "r²SCAN+rVV10", "program": "dft", "energy_above_hull_meV_per_atom": 27, "magnetic_order": "none"}, "notes_on_the_results": {"notes": ["By Löwdin's projections, Mo's d orbitals hold 5.14 electrons, and dxy + dx²−y² − (dxz + dyz)/2 − dz² is −0.09, with z along the axis of Vzz. These counts move charge from anions to cations, so they compare only between sites with like neighbours, and to about 0.03 electron. A positive imbalance makes Vzz more positive, but uneven p orbitals, which aren't counted, often outweigh it.", "Where the asymmetry is near 1, Vzz's sign and axis say little.", "The remaining notes are on the crystal's structure and ground state.", "The crystal's relaxation moved far from the starting structure.", "At its size, the gap in r²SCAN+rVV10 is typically 20 to 40% too narrow, by our tests, and can be under half the real one."]}, "run_times": {"this_property": ["r²SCAN+rVV10 single point with electric field gradients (12 atoms, 120 k-points): 18 s on 16 vCPUs (AMD EPYC).", "r²SCAN+rVV10 single point (12 atoms, 120 k-points): 34 s on 16 vCPUs (Intel Xeon).", "Together these used 14 vCPU-minutes."]}}